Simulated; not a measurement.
{"formula": "LaOCl", "space_group": "P4/nmm", "property": "Seebeck coefficient against doping and temperature", "of": {"carriers": "electrons"}, "method": {"name": "Boltzmann equation at a constant relaxation time, on HSE06's bands with spin–orbit coupling, as our own script fitted them to its levels and r²SCAN's", "program": "The DFT code and BoltzTraP2 26.3.1", "known_error": "In our only tests with gaps over 1 eV in r²SCAN, on three oxides and TiCoSb, whose gaps reach 2.2 eV, it fell short of all 14 measured coefficients, typically by a third."}, "notes": ["BoltzTraP2 interpolated the bands from 159 k-points that symmetry leaves distinct, and misses further points near the edges by about 1 meV.", "Each mass is that of one parabolic band with as many electrons and the same conductivity or Seebeck coefficient.", "The values without an axis are for grains of all orientations side by side.", "While one sign of carrier conducts, the coefficient depends on how the relaxation time changes with energy, and not on its length. The second set of values has scattering in proportion to the density of states, which in doped crystals missed measurements by more, nearly always falling short, and sometimes had the wrong sign.", "The highest power factor is sought among the dopings of 10¹⁷ to 10²¹ per cm³ that give the coefficient the carriers' own sign, and leave the Fermi level within 0.5 eV of the gap.", "Doping only moves the Fermi level in the static crystal's bands, which is crude at 10²¹ per cm³. Phonon drag and polarons are left out, and whether the crystal can be so doped or so heated isn't calculated.", "The remaining notes are on the crystal's structure and ground state.", "The gap in r²SCAN is typically 20 to 30% too narrow, by our tests."], "caution": "Some of these results are doubtful; see the notes after them.", "values": {"net_doping_per_cm3": [1e+18, 1e+19, 1e+20, 1e+21], "seebeck_coefficient_microvolt_per_K": {"300 K": [-425, -233, -82, null], "600 K": [-517, -321, -142, null], "900 K": [-572, -374, -188, null]}, "seebeck_coefficient_with_scattering_by_density_of_states_microvolt_per_K": {"300 K": [-375, -187, -58, null], "600 K": [-468, -273, -103, null], "900 K": [-521, -324, -143, null]}, "seebeck_coefficient_by_axis_microvolt_per_K": {"a": {"300 K": [-424, -232, -82, null], "600 K": [-517, -321, -142, null], "900 K": [-572, -375, -189, null]}, "c": {"300 K": [-426, -234, -83, null], "600 K": [-517, -321, -140, null], "900 K": [-569, -372, -184, null]}}, "conductivity_over_relaxation_time_1e18_per_ohm_m_s": {"300 K": [0.048, 0.48, 4.6, null], "600 K": [0.047, 0.46, 4.5, null], "900 K": [0.045, 0.45, 4.4, null]}, "conductivity_over_relaxation_time_by_axis_1e18_per_ohm_m_s": {"a": {"300 K": [0.055, 0.55, 5.3, null], "600 K": [0.054, 0.53, 5.2, null], "900 K": [0.052, 0.52, 5.1, null]}, "c": {"300 K": [0.033, 0.33, 3.3, null], "600 K": [0.032, 0.32, 3.2, null], "900 K": [0.031, 0.31, 3.1, null]}}, "fermi_level_above_the_conduction_band_bottom_eV": {"300 K": [-0.06, 0.0, 0.12, null], "600 K": [-0.18, -0.06, 0.11, null], "900 K": [-0.32, -0.14, 0.08, null]}, "conductivity_mass_in_electron_masses": {"300 K": [0.59, 0.59, 0.61, null], "600 K": [0.61, 0.61, 0.62, null], "900 K": [0.62, 0.62, 0.63, null]}, "seebeck_mass_in_electron_masses": {"300 K": [0.59, 0.59, 0.62, null], "600 K": [0.6, 0.6, 0.61, null], "900 K": [0.61, 0.61, 0.62, null]}, "highest_power_factor_over_relaxation_time_1e10_W_per_m_K2_s": {"300 K": 3.3, "600 K": 9.1, "900 K": 17}, "doping_at_that_power_factor_per_cm3": {"300 K": 5e+19, "600 K": 1e+20, "900 K": 3e+20}, "seebeck_coefficient_at_that_power_factor_microvolt_per_K": {"300 K": -117, "600 K": -137, "900 K": -113}, "gap_of_these_bands_eV": 5.64}, "structure": {"origin_choice": 2, "cell": {"a": 4.119, "c": 6.947}, "sites": [["La", "2c", 0.25, 0.25, 0.1744], ["O", "2a", 0.75, 0.25, 0], ["Cl", "2c", 0.25, 0.25, 0.6317]], "relaxed_in": "r²SCAN", "starting_structure": "a measured one from the Crystallography Open Database"}, "ground_state": {"method": "r²SCAN", "program": "dft", "energy_above_hull_meV_per_atom": 0, "magnetic_order": "none"}, "notes_on_the_results": {"notes": ["The bands are r²SCAN's, corrected by a fit to HSE06's own levels at 57 k-points. Near the edges the fit misses a point that is left out of it by about 4 meV, on average.", "The bands have a gap of 5.64 eV, against a gap of 4.52 eV in r²SCAN with spin–orbit coupling. HSE06 places f bands only roughly, so these results would be unreliable if the narrow f bands of La lay near a band edge, which this calculation doesn't tell.", "Within 0.3 eV of their bottom, the conduction bands have minima at Γ (one valley).", "A null Seebeck coefficient at one doping is where the Fermi level would lie over 0.5 eV beyond the gap, which wasn't calculated."]}, "run_times": {"this_property": ["r²SCAN+SOC single point with band energies, 2 runs (6 atoms, 72 k-points): 9 s (bands at 50 k-points) and 22 s (bands at 130 k-points) on 16 vCPUs (Intel Xeon).", "r²SCAN+SOC single point with band energies, 3 runs (6 atoms, 72 k-points): from 14 s (bands at 3 k-points) to 16 s (bands at 14 k-points) on 4 vCPUs (Intel Xeon), summing to 45 s.", "Gaussian-process model of a hybrid's correction to the bands, 3 runs: 2 s each on 4 vCPUs (AMD EPYC), summing to 6 s.", "HSE06+SOC single point with band energies, 2 runs (6 atoms, 75 k-points, light settings): 58 s (bands at 20 k-points) and 89 s (bands at 25 k-points) on 16 vCPUs (Intel Xeon).", "BoltzTraP2, band interpolation and Boltzmann transport (6 atoms, 8 bands, 159 irreducible k-points): 6 s on 4 vCPUs (AMD EPYC).", "BoltzTraP2, band interpolation and search for valleys (6 atoms, 8 bands, 159 irreducible k-points): 4 s on 4 vCPUs (AMD EPYC).", "Together these used 52 vCPU-minutes."]}}